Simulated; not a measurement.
{"formula": "Y2Pt3In5", "space_group": "Cmc2_1", "property": "orbital make-up of the electronic states", "method": {"name": "r²SCAN, with Löwdin's projections of the states", "program": "our DFT code", "known_error": "In our tests on 61 crystals, our DFT code and VASP agreed within 0.05 eV on a centre and 1 point on a share nine times in ten, but another choice of orbitals often changes a share by 10 to 60% of itself, and typically moves a centre by 0.1 eV, or by 0.3 for an early metal's d and 0.7 for a metal's p."}, "notes": ["Our DFT code projects the states on free atoms' orbitals, made orthogonal by Löwdin's method, and our own script averages over energy, so counts and shares are approximate.", "A shell's centre is the mean energy of the middle 80% of its filled states, over all its element's atoms, and its marks are the means around their 10% and 90% points. Its count includes its share of the bonds, so a formally empty shell has one too.", "Energies are from the Fermi level, and states are counted down to −12 eV, or −17 for Y 4d, In 5s and In 5p. A shell may have gaps between its marks, so its centre is a mean and needn't be a level. Weight in a distant band can pull a mark far out, and the centre too.", "Densities of states are of both spins, and are converged to about 5%, except beside narrow peaks and in dips. Those at the Fermi level are averaged over about 0.1 eV, so beside a steep edge they take in its tail.", "The rest of the states lies in shells that aren't named, such as most elements' outer s, or in no orbital, as between the atoms. Most metals' empty p shells aren't projected on, so their neighbours' counts and shares take in part of that weight.", "The d shell of Y is wide enough to take in part of the neighbours' states, so its weight in the filled states and at the Fermi level can be too high.", "These states are calculated without spin–orbit coupling, which would split In 5p and Pt 5d."], "values": {"filled_shells": {"Y 4d": {"electrons_per_atom": 2.0, "centre_eV": -2.54, "lower_mark_eV": -6.3, "upper_mark_eV": -0.3}, "Pt 5d": {"electrons_per_atom": 9.0, "centre_eV": -3.43, "lower_mark_eV": -4.7, "upper_mark_eV": -2.1}, "In 5s": {"electrons_per_atom": 1.1, "centre_eV": -5.98, "lower_mark_eV": -8.6, "upper_mark_eV": -1.7}, "In 5p": {"electrons_per_atom": 2.1, "centre_eV": -3.23, "lower_mark_eV": -7.1, "upper_mark_eV": -0.5}}, "states_at_the_fermi_level_per_eV_per_atom": 0.49, "mean_states_per_eV_per_atom_in_ranges_from_the_fermi_level": {"−1.5 to 0 eV": 0.49, "−0.3 to 0 eV": 0.53, "0 to 0.3 eV": 0.42, "0 to 1.5 eV": 0.31}, "shares_at_the_fermi_level_percent": {"In 5p": 41, "Y 4d": 31, "Pt 5d": 14, "In 5s": 6, "the rest": 8}, "states_at_the_fermi_level_per_eV_per_atom_of_its_element": {"Y 4d": 0.76, "Pt 5d": 0.22, "In 5s": 0.063, "In 5p": 0.41}}, "structure": {"cell": {"a": 4.454, "b": 26.557, "c": 7.274}, "sites": [["Y", "4a", 0, 0.0223, 0], ["Y", "4a", 0, 0.325, 0.0817], ["Pt", "4a", 0, 0.1093, 0.7595], ["Pt", "4a", 0, 0.2722, 0.5868], ["Pt", "4a", 0, 0.455, 0.7814], ["In", "4a", 0, 0.0985, 0.3746], ["In", "4a", 0, 0.2078, 0.291], ["In", "4a", 0, 0.2067, 0.8791], ["In", "4a", 0, 0.3765, 0.5237], ["In", "4a", 0, 0.4474, 0.1676]], "relaxed_in": "r²SCAN", "starting_structure": "a calculated one from the Alexandria database"}, "ground_state": {"method": "r²SCAN", "program": "our DFT code", "energy_above_hull_meV_per_atom": 17, "magnetic_order": "none"}, "notes_on_the_results": {"notes": ["Within 1.5 eV of the Fermi level the density of states, per eV and atom and averaged over about 0.1 eV, is highest (0.56) at −0.35 eV. Within 1.5 eV of the Fermi level it is lowest (0.19) at +1.45 eV."]}, "run_times": {"this_property": ["Our DFT code, r²SCAN single point with density of states (20 atoms, 320 k-points, 2,025-point k-mesh for the density of states): 5.0 min on 16 vCPUs (AMD EPYC)."]}}